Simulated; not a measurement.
{"formula": "AgBiCu2F8", "space_group": "I422", "property": "lattice thermal conductivity", "of": {"temperature_K": 600}, "method": {"name": "the phonons' Boltzmann equation with three-phonon, four-phonon and isotope scattering but none by spins, and wave-like tunnelling between branches, on forces from r²SCAN", "program": "The DFT code, phono3py 4.13 and FourPhonon 1.3, with our own scripts for the force constants", "known_error": "In our tests near 300 K, some in PBEsol, crystals that were too anharmonic for this method or had imaginary modes came out at 0.3 to 4 times the measured value."}, "notes": ["The crystal is taken as perfectly ordered, and any mixing of its elements on one kind of site, as in a solid solution, would usually lower the conductivity, and greatly if their masses differ widely.", "The forces are those of the antiferromagnetic state that was calculated, at 0 K. Heat that the spins carry is left out, and so is their scattering of phonons. That scattering would lower the lattice's part, above all where the spins are disordered. In our test at 300 K, MnF₂, MnO and MnTe, and NiO and Fe₂O₃ with a U, came out at 0.7 to 1.4 times their measured conductivities, but Cr₂O₃ at 3.4 times.", "Wavevectors q are in the reciprocal axes of the conventional cell.", "The vibrations are calculated without spin–orbit coupling, which can shift them with such heavy atoms.", "The remaining notes are on the crystal's structure and ground state.", "With spin–orbit coupling a gap in r²SCAN is usually too narrow, so it needn't be nearer the real one than the gap without.", "r²SCAN can choose the wrong magnetic order, or give one to a crystal that really has none."], "caution": "Some of these results are doubtful; see the notes after them.", "values": {"conductivity_W_per_m_K": null}, "structure": {"cell": {"a": 5.546, "c": 10.474}, "sites": [["Ag", "2a", 0, 0, 0], ["Bi", "2b", 0, 0, 0.5], ["Cu", "4d", 0, 0.5, 0.25], ["F", "16k", 0.1623, 0.3146, 0.625]], "relaxed_in": "r²SCAN", "starting_structure": "a calculated one, made by putting other elements into a structure from the Materials Project or the Crystallography Open Database and relaxing it with the learned potential PET-OMat"}, "ground_state": {"method": "r²SCAN", "program": "dft", "energy_above_hull_meV_per_atom": 1, "magnetic_order": "antiferromagnetic"}, "notes_on_the_results": {"notes": ["The conductivity isn't settled, since in displacements as large as thermal motion's at 600 K the cubic forces are 32.2% of the harmonic ones, and we trust force constants of the lattice at rest only up to 30%. The fitted force constants give no imaginary phonon.", "Its phonons' widths are on average 23.4% of their frequencies, counting none as over 100%, where we trust this perturbation theory only up to 8%. Without four-phonon scattering, whose calculated rates are unsure once they are so high, the mean width would be 12.8%. The solution itself came to 0.79 W/(m K), as a mean over directions. That and the figures below may be far off, and count as no values. In our tests, crystals that were too anharmonic mostly came out at 0.4 to 0.9 times their measured conductivities, but CuI at 4 times. The force constants were fitted to the forces in 58 randomly displaced supercells, with Born charges found by perturbation theory with PBEsol+U, on the crystal as relaxed in that, with a U of 7 eV on Cu.", "By direction, the solution came to 0.76 W/(m K) in the plane of a and b, and 0.86 along c.", "The heat capacity is 2.98 MJ/(m³ K). In displacements as large as classical thermal motion's, the cubic forces are 32% of the harmonic ones. The strongest bonds set that figure, which says little of a loosely held atom. Over all the modes, most of which carry little heat, the phonons' widths are on average 23.4% of their frequencies, and would be 12.8% without four-phonon scattering. Four-phonon collisions make 43% of the scattering of those that carry the heat.", "Half of the heat is carried by phonons below 52 cm⁻¹, and nine tenths below 264, in a spectrum that reaches 543 and whose widest gap runs from 405 to 439. Half is carried by free paths of over 0.51 nm, in modes that hold 2.3% of the heat capacity. Half is carried by phonons that are faster than 1.7 km/s, and half by those that live longer than 0.36 ps. These medians follow whichever modes still carry the heat, so more scattering can raise them.", "By frequency, in steps of 50 cm⁻¹ from zero, the shares of the heat are 49, 19, 9, 5, 7, 3, 2 and 3%, with 3% above 400. By branch, counted from the lowest at each wavevector, the first 6 carry 13, 34, 9, 3, 2 and 4%, and the other 30 together 36%.", "These are the 8 modes with the largest shares of the heat on this mesh of 810 wavevectors, each with its number of equivalent wavevectors, its frequency, speed and lifetime, and their joint share: branch 2 at q = (1/9, 0, 0), ×4, 14 cm⁻¹, 2.1 km/s, 8.2 ps, 4.4%; branch 2 at q = (1/9, 1/9, 1/5), ×8, 23 cm⁻¹, 2.0 km/s, 4.8 ps, 3.6%; branch 2 at q = (1/9, 0, 1/5), ×8, 18 cm⁻¹, 2.0 km/s, 4.0 ps, 3.5%; branch 2 at q = (2/9, 1/9, 1/5), ×16, 32 cm⁻¹, 1.9 km/s, 2.4 ps, 2.9%; branch 2 at q = (1/9, 1/9, 0), ×4, 18 cm⁻¹, 1.9 km/s, 7.0 ps, 2.6%; branch 2 at q = (2/9, 1/9, 0), ×8, 29 cm⁻¹, 2.0 km/s, 3.0 ps, 1.9%; branch 1 at q = (1/9, 0, 0), ×4, 10 cm⁻¹, 1.7 km/s, 5.1 ps, 1.8%; branch 3 at q = (1/9, 0, 0), ×4, 26 cm⁻¹, 3.9 km/s, 0.80 ps, 1.5%. The modes nearest Γ also stand for the longer waves that the mesh misses, so their shares, and those of the lowest frequencies, depend on the mesh. The four-phonon rates are sampled at random, so the lifetime and share of a mode that is scattered mostly that way can be far off.", "It would be 32% higher without four-phonon scattering, the same with one isotope of each element, and the same by relaxation times, which treat every collision as resisting the flow. Tunnelling between modes gives 76% of it, or 0.60 W/(m K), which is left out of the shares of the heat above. Our own correction for the longest sound waves, which phono3py's mesh samples poorly, gives 2% of the conductivity. In grains of 100 nm, whose walls scatter every phonon, it is 0.79 W/(m K), or 100% as much. That includes 0.60 W/(m K) of tunnelling, which was calculated again with the walls' scattering added to the modes' widths. Of the heat in those grains, tunnelling aside, half is carried below 56 cm⁻¹ and nine tenths below 279, and the lowest three branches carry 54%. With tunnelling, the conductivity within such a grain is 0.76 W/(m K) along a, 0.76 along b and 0.85 along c. Tunnelling isn't calculated again for the mean values without four-phonon scattering and with one isotope of each element, but is held at 0.60 W/(m K).", "By the fitted force constants, the lowest optical mode at Γ is 53 cm⁻¹, with 87% of its kinetic energy on F; and the lowest mode of the waves that double the cell, at the zone-boundary point q = (0, 0, 1), is 24 cm⁻¹, moving the atoms mostly perpendicular to c, with 57% of its kinetic energy on F, 28% on Bi and 10% on Ag. Under 40 cm⁻¹ the fit can be off by tens of cm⁻¹, and can hide a weak instability. A mode can be low because its atoms are heavy, so these shares needn't show which atom is held most loosely.", "At 600 K its phonons are strongly damped. Heat then also shifts their frequencies, which is left out, and can change the value by a third or more.", "A separate calculation of its harmonic spectrum, by frozen waves, found no imaginary mode at its own wavevectors.", "The remaining notes are on the crystal's structure and ground state.", "Without a U, the gap in r²SCAN of a compound with moments on an open d shell can be several times too narrow."]}, "run_times": {"this_property": ["Drawing of randomly displaced supercells: 2 s on 4 vCPUs (AMD EPYC).", "r²SCAN single point, 62 runs (spin-polarised): from 27 s (72 atoms, 12 k-points) to 2.5 min (120 atoms, 6 k-points) on 16 vCPUs (AMD EPYC), summing to 72 min.", "PBEsol+U single point, 4 runs (24 atoms, spin-polarised): from 12 s (16 k-points, light settings) to 25 s (36 k-points) on 4 vCPUs (AMD EPYC), summing to 71 s.", "PBEsol+U search for the lowest filling of the orbitals, 2 runs (24 atoms, 8 k-points, spin-polarised, light settings): 8 to 25 s each on 4 vCPUs (AMD EPYC).", "PBEsol+U relaxation, 2 runs (24 atoms, spin-polarised): 19 s (36 k-points, 7 steps) and 25 s (128 k-points, 2 steps) on 16 vCPUs (AMD EPYC).", "PBEsol+U single point with band energies, 2 runs (24 atoms, 128 k-points, spin-polarised): 18 s (bands at 43 k-points) and 36 s (bands at 34 k-points) on 16 vCPUs (AMD EPYC).", "PBEsol+U DFPT permittivity and Born charges with their ground state (24 atoms, 64 k-points, further k-points of its own for the field's response, spin-polarised): 52 s on 16 vCPUs (AMD EPYC).", "phono3py and FourPhonon, phonon Boltzmann transport with three-phonon scattering and randomly sampled four-phonon processes, after a fit of force constants to given forces (12 atoms, 810 three-phonon q-points): 3.7 min on 16 vCPUs (AMD EPYC).", "Together these used 21 vCPU-hours."]}}